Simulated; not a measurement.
{"material": "amorphous Si₆₈H₁₄O₁₀N₈ at 2.371 g/cm³", "nominal_atomic_percent": {"H": 14.0, "N": 8.0, "O": 10.0, "Si": 68.0}, "how_its_cells_were_made": "Learned potentials (NEPs) cooled 6 melts of about 110 atoms (starting temperature 2600 to 3400 K) at 5.7 to 480 K/ps, at the stated density. Of several coolings of each, the amorphous one of lowest energy was annealed by the learned potential PET-MAD. The amorphous ones were 5 from NEP89 and 1 from the NEP fitted to PBEsol. VASP, in r²SCAN+rVV10 without spin, then relaxed each glass's atoms at 0 K. Springs hindered gas molecules from forming while it was hot, and O from bonding to C or H. The density is an input. So fast a quench leaves far more dangling bonds than a real film has, and the composition may really crystallise or unmix.", "cell": "Number 6 of 6. One cell's values scatter about the glass's.", "atoms_in_the_cell": {"H": 16, "N": 8, "O": 11, "Si": 75}, "structure": {"method": "A learned potential's quench, last relaxed in r²SCAN+rVV10 by our DFT code.", "cubic_cell_side_angstrom": 11.907, "positions_angstrom": {"H": [[3.42, 0.13, 10.26], [11.31, 5.15, 10.03], [1.88, 2.68, 2.24], [2.2, 4.05, 0.4], [2.75, 0.17, 8.05], [9.02, 9.55, 10.68], [11.49, 8.32, 0.99], [2.5, 2.13, 9.45], [0.58, 4.13, 7.83], [11.5, 5.86, 7.37], [3.53, 9.76, 7.87], [11.0, 10.66, 8.9], [1.04, 0.16, 9.31], [1.56, 10.41, 7.84], [6.91, 3.61, 10.32], [5.07, 5.78, 9.28]], "N": [[3.39, 1.67, 0.64], [6.26, 2.39, 6.53], [4.71, 3.94, 11.61], [4.76, 3.23, 8.86], [10.44, 4.76, 5.24], [7.67, 4.11, 4.99], [4.35, 11.34, 0.72], [5.64, 1.38, 10.81]], "O": [[2.66, 5.0, 9.01], [1.89, 8.6, 0.37], [10.02, 7.19, 9.37], [2.17, 9.87, 10.02], [0.11, 8.34, 8.01], [0.69, 6.57, 9.79], [0.59, 10.85, 0.04], [2.95, 6.45, 11.18], [2.92, 7.6, 8.83], [11.71, 8.82, 10.59], [2.22, 6.4, 1.77]], "Si": [[1.13, 9.54, 11.2], [1.1, 1.63, 9.43], [6.4, 7.32, 9.6], [5.53, 3.07, 10.42], [11.75, 1.83, 5.76], [6.44, 1.15, 5.32], [5.86, 4.74, 0.74], [11.8, 2.81, 7.84], [0.99, 9.32, 7.03], [8.44, 1.37, 1.23], [4.74, 5.33, 6.32], [4.97, 1.74, 3.54], [11.87, 2.37, 11.28], [2.87, 7.34, 0.63], [7.67, 6.86, 3.09], [10.37, 8.07, 5.61], [8.13, 10.37, 3.46], [6.67, 8.71, 6.3], [3.47, 3.38, 0.8], [8.38, 7.21, 6.32], [10.33, 11.9, 6.1], [1.76, 11.56, 3.12], [4.97, 8.03, 1.27], [3.31, 4.55, 4.73], [11.47, 6.01, 5.9], [0.54, 2.42, 1.57], [9.43, 8.32, 3.55], [5.3, 11.2, 6.21], [3.68, 0.49, 1.94], [6.67, 4.04, 6.42], [6.54, 0.79, 9.41], [4.19, 0.65, 11.41], [11.54, 0.47, 2.53], [4.73, 4.1, 2.83], [11.53, 7.73, 9.41], [5.26, 1.91, 7.85], [7.78, 3.6, 1.4], [1.6, 6.1, 4.87], [5.55, 7.83, 3.52], [8.53, 0.34, 4.74], [2.28, 6.4, 9.72], [3.49, 0.61, 6.84], [3.38, 9.14, 9.2], [2.41, 8.24, 5.43], [4.7, 7.55, 5.7], [8.52, 7.01, 8.64], [3.29, 2.31, 5.06], [8.09, 9.46, 8.14], [8.55, 7.19, 0.9], [11.53, 10.06, 5.39], [6.21, 10.71, 8.39], [9.21, 9.52, 0.27], [10.86, 3.42, 4.2], [5.46, 9.39, 10.12], [11.42, 4.39, 2.18], [10.51, 4.13, 10.7], [7.08, 4.54, 3.42], [7.63, 10.96, 1.25], [8.26, 4.68, 8.06], [6.48, 6.81, 11.85], [6.07, 9.92, 4.38], [9.63, 1.63, 3.25], [4.19, 4.79, 8.47], [9.65, 3.05, 8.81], [1.74, 0.68, 5.17], [9.99, 0.97, 11.45], [8.86, 0.96, 9.44], [9.77, 11.13, 8.2], [0.86, 6.18, 2.69], [9.58, 4.97, 0.77], [1.16, 9.42, 3.71], [10.96, 11.08, 0.63], [11.52, 8.13, 2.46], [8.88, 5.01, 5.83], [5.54, 10.13, 0.5]]}}, "density": {"method": "It's an input.", "g_per_cm3": 2.37}, "pressure": {"method": "The static pressure at that density, in r²SCAN+rVV10 by our DFT code.", "known_error": "It was within 1.5 GPa of VASP's in 19 films. It depends on the quench, and isn't a prediction of a deposited film's stress.", "gpa": 4.1}, "thermal_conductivity": {"method": "Calculated by the harmonic theory of Allen and Feldman, in r²SCAN+rVV10 without spin, by our plane-wave PAW DFT code. That relaxed the cell's atoms again at its volume, to 0.003 eV/Å, and found its force constants by perturbation theory, at 500 eV and the k-point (¼, ¼, ¼). They were interpolated to 4×4×4 wavevectors. The long-ranged forces of the Born charges are left out in this cell, where the filled and empty levels at that k-point, which may be a defect's, lie within 0.5 eV, and the levels there are smeared by 0.05 eV. A mode's diffusivity sums its couplings to the others by the heat flux, and we gave that sum's delta function a Gaussian's standard deviation of 1.2 meV, which is four spacings of the lower half of the modes. The modes have Bose–Einstein statistics, and the structure is frozen at every temperature. Anharmonicity, the long free paths of sound waves, any electrons' heat and a film's interfaces are left out.", "known_error": "It failed its check, and can read far too low. For 17 films of silicon nitride, silicon and carbon at room temperature, it gave a median 0.7 of the measured value, and 0.4 to 1.0 for eight in ten. It told them apart no better than one constant does. Hydrogenated silicon came out at a third of the measured value, and a bulk diamond-like carbon at under a tenth. Three carbon films read 0.8 to 1.5 at room temperature, and 0.4 to 0.9 at 100 K.", "at_300_k_w_per_m_k": 0.64, "along_x_y_and_z_at_300_k_w_per_m_k": [0.653, 0.665, 0.603], "by_temperature_w_per_m_k": {"100 K": 0.385, "150 K": 0.502, "200 K": 0.571, "250 K": 0.613, "300 K": 0.64, "400 K": 0.671, "500 K": 0.688, "600 K": 0.697}}, "run_times": ["r²SCAN+rVV10 relaxation, perturbation theory and Allen–Feldman sums in our DFT code (110 atoms): 801 s on 16 vCPUs (AMD EPYC)."]}